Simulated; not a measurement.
{"step": "TiBr4* → TiBr3* + Br*", "covered_by": "Al*, 24 in the cell, or 17.5 a nm²", "face": "γ-TiAl(110)", "about": "Part of a network of reactions for the thermal atomic layer deposition of TiAl on itself. The slab was cut from the crystal at rev-vdW-DF2's lattice (a = 2.808, c = 4.064 Å), and is 8.4 Å thick, with its lowest 57% of atoms held and Al outermost. Its indices are those of the usual four-atom cell, whose a is √2 times that one. In rev-vdW-DF2 it had the lowest surface energy, by only 1 to 3%, of 8 endings of 5 low-index faces that aren't polar, each in its smallest cell, at chemical potentials midway between those of the film's equilibria with its two neighbouring solids. In rev-vdW-DF2's tests of this slab with Cl, CO and an adatom, a finer k-mesh than the energies' moved an energy of adsorption by up to 0.02 eV (1.3%), a wider cell (where the site was the same) by 0.02 eV (1.4%), and more held layers by 0.09 eV (6.0%), where the percentages are of those energies' mean size. The film is taken to be this form of the crystal, though it may grow in another, or be amorphous. The clean slab has no moment in rev-vdW-DF2, but r²SCAN+rVV10 has a magnetic state that is 5 meV an atom lower, which isn't used.", "method": "Plane-wave PAW DFT in our DFT code. rev-vdW-DF2 made the structures and vibrations, from starts that learned potentials proposed, and r²SCAN+rVV10, optB88-vdW and RPBE are single points on those structures. optB88-vdW is close kin to rev-vdW-DF2, so their agreement shows little. RPBE has no dispersion, so it binds large fragments too weakly, to the slab and to each other. A star marks what is adsorbed. Energies are electronic, with no zero-point energy unless they say so. PET-MAD ran with D3 dispersion. The slab is Al48Ti36, with its lowest 48 atoms held, in a cell of 1.37 nm² by 27.5 Å, with a dipole correction. Its k-mesh is 2×2 shifted for structures and 3×3 for energies, which are extrapolated from a Gaussian smearing of 0.2 eV. Each energy had a search for lower electronic states. rev-vdW-DF2's also tested for a magnet, and the other methods have spin only where it found one. In a bond or a structure the slab's atoms are marked (s) and the layer's (l), and z is from the slab's highest atom under the layer alone. Atoms count as bonded within 1.22 times the sum of their covalent radii plus 0.1 Å, and hollows of different stacking aren't told apart. Wavenumbers are with the slab held still, so by the reduced mass the stretch of a bond to one of its atoms is too low, by up to about half where that atom is much the lighter. The layer is held still too, so the stretch of a heavy atom's bond to one of its light atoms can be several times too low. The layer serves as the surface. Its atoms stay near their places in the lowest arrangement found in which all touch the slab, and none of the slab's moves by over about 1.8 Å. Each energy is taken against that layer alone. Whatever the equation names is added to the whole layer. Whether such a layer would form, or last at a process's temperature, isn't tested here. Each reactant and product is at its lowest found, in a cell of its own with the whole layer.", "the_layer_alone_in_rev-vdW-DF2": {"copies_by_their_bonds": {"Al to 4 Al and 1 Ti": 12, "Al to 1 Al": 12}, "contacts_of_bonding_length_between_copies": {"Al–Al": 72}}, "search": "The learned potential PET-MAD began 18 scans and 40 guesses with the bonds half made, and refined the lowest. DFT tried 2 of its lowest paths, and a lower one may exist. Moves between sites are taken to be faster than the step.", "known_errors": ["Against 15 barriers of small molecules on Ru, Rh, Ir and NiAl, derived from measurements (three are those of functionals that match molecular beams, one of them RPBE), the mean absolute error was 0.41 eV (46% of the mean size) in rev-vdW-DF2, 0.50 (55%) in r²SCAN+rVV10, 0.35 (39%) in optB88-vdW and 0.16 (18%) in RPBE. On average rev-vdW-DF2 put the 7 from the gas 0.56 eV (77%) too low, the 5 splittings on the surface 0.29 eV (31%) too low and the 3 recombinations 0.28 eV (22%) too high. In rev-vdW-DF2, 29 differences between them of over 0.2 eV (0.87 on average) were 58% off, and 86% had the right sign. So rev-vdW-DF2 missed our pass mark (0.2 eV and 25%, with differences under 50% off and 85% right in sign). RPBE met it. Trends between faces are barely tested. No measured case had a halogen, a precursor or a large ligand, or was on Mo or a silicide.", "In all 26 whole reactions that were checked against tabulated enthalpies (of metal halides, carbonyls and RuO₄), all four methods put the way from the gaseous precursor to the film too far uphill, by a mean 1.6 to 1.9 eV a molecule (47% to 57% of the mean size). Their spread doesn't show this error, and how it's shared among the steps is unknown.", "That check is of clean faces. Among spectators only two values were checked, water's binding among O on Ru and CO's barrier to burning among O on Rh (with 0.44 of a layer, against the measured 0.5), and the mean absolute error was 0.18 eV (20% of the mean size) in rev-vdW-DF2, 0.33 (37%) in r²SCAN+rVV10, 0.18 (21%) in optB88-vdW and 0.27 (30%) in RPBE. These are too few for a pass.", "A lower arrangement may exist. A fragment that is no step's reactant has seldom had such a start.", "Of 161 random states and tops on covered faces, a search twice as long from another seed found one lower by over 0.1 eV for 29 (18%), by 1.12 eV at most, and only a higher one for 25. It found one for 1 of the 2 that had none.", "In 14 random cases with no spin in the narrower cells, VASP's r²SCAN+rVV10 gave the saddles' heights over their two ends within 0.008 eV of this program's on average (1.0% of their mean size), and 0.04 eV at worst."], "outcome": "The top is a saddle that was converged on DFT's forces, with a negative curvature along its mode. DFT relaxations from its two sides gave the structures before and after it. Those could stop at 0.05 eV/Å, so either may be a shelf and no true minimum.", "top_above_the_reactants_eV": {"covered": {"rev-vdW-DF2": 0.16, "r²SCAN+rVV10": 0.19, "optB88-vdW": 0.15, "RPBE": 0.14, "range": "0.05 eV, 31% of their mean size (0.04 eV without RPBE)"}, "clean": {"rev-vdW-DF2": 0.38, "r²SCAN+rVV10": 0.44, "optB88-vdW": 0.37, "RPBE": 0.29}}, "top_above_the_free_molecule_eV": {"covered": {"rev-vdW-DF2": -1.54, "r²SCAN+rVV10": -1.74, "optB88-vdW": -1.54, "RPBE": -0.24, "range": "1.50 eV, 119% of their mean size (0.20 eV without RPBE)", "signs": "agree"}, "clean": {"rev-vdW-DF2": -2.01, "r²SCAN+rVV10": -2.12, "optB88-vdW": -2.05, "RPBE": -0.89}}, "rise_of_the_top_from_the_clean_face_eV": {"rev-vdW-DF2": 0.47, "r²SCAN+rVV10": 0.38, "optB88-vdW": 0.51, "RPBE": 0.65, "range": "0.27 eV, 54% of their mean size (0.13 eV without RPBE)", "signs": "agree"}, "rates": {"about": "By transition-state theory, at kT/h over the highest in free energy of the top and the two sides, with no tunnelling, diffusion or count of equivalent paths. Where two fragments meet, a constant is per site, and is to be multiplied by both coverages. The adsorbate's atoms vibrate harmonically on a rigid slab, with imaginary modes and those under 50 cm⁻¹ raised to that, which understates the entropy of what is loosely bound. They leave out the layer's own vibrations and the entropy of its arrangements. The products apart have no energy here, so no rise to them is counted.", "°C": [200, 300, 400], "forward": {"rev-vdW-DF2_zero_point_change_to_the_top_eV": -0.01, "rev-vdW-DF2_prefactor_over_the_top_at_300_°C_per_s": "6.2e+12", "log10_rate_constant_per_s": {"rev-vdW-DF2": [11.2, 11.5, 11.7], "r²SCAN+rVV10": [10.9, 11.2, 11.5], "optB88-vdW": [11.3, 11.5, 11.7], "RPBE": [11.4, 11.7, 11.9], "range": [0.5, 0.5, 0.4], "range_without_RPBE": [0.4, 0.3, 0.2]}}, "from_the_gas": {"about": "Of an ideal gas that is trapped at every collision, and then either leaves or takes this step, on 15 sites a nm².", "collisions_per_site_and_s_at_10_Pa": [4200.0, 3800.0, 3500.0], "log10_chance_per_collision": {"rev-vdW-DF2": [0.0, 0.0, 0.0], "r²SCAN+rVV10": [0.0, 0.0, 0.0], "optB88-vdW": [0.0, 0.0, 0.0], "RPBE": [-2.4, -2.7, -2.8], "range": [2.4, 2.7, 2.8], "range_without_RPBE": [0.0, 0.0, 0.0]}}}, "in_rev-vdW-DF2": {"apart": {"TiBr4*": "Ti to 5 Al; Br to 1 Al (×4)"}, "along_the_path": {"before": {"eV_against_the_top_on_the_structures_mesh": -0.15, "parting_Ti1–Br5_Å": 2.65, "bonded": "Ti to 5 Al; Br to 1 Al (×4)"}, "top": {"eV_against_the_top_on_the_structures_mesh": 0.0, "parting_Ti1–Br5_Å": 3.3, "bonded": "Ti to 5 Al; Br to 1 Al (×3); Br to 2 Al"}, "after": {"eV_against_the_top_on_the_structures_mesh": -0.12, "parting_Ti1–Br5_Å": 4.35, "bonded": "Ti to 5 Al; Br to 1 Al (×3); Br to 2 Al"}}, "at_the_top": {"bonds_to_the_slab_Å": {"Ti1–Al(l)": [2.75, 2.84, 2.84, 2.92, 2.96], "Br2–Al(l)": [2.51], "Br3–Al(l)": [2.57], "Br4–Al(l)": [2.49], "Br5–Al(l)": [2.55, 2.64]}, "own_bonds_Å": {"Ti1–Br2": 2.63, "Ti1–Br3": 2.55, "Ti1–Br4": 2.62}, "bader_charge_e": -1.76, "bader_charges_e": {"Ti1": 1.15, "Br2": -0.72, "Br3": -0.69, "Br4": -0.71, "Br5": -0.78}, "work_function_eV": {"the_layer_alone": 4.44, "with_it": 4.49}, "moment_of_the_cell_μB": 0.78, "wavenumbers_cm-1": "37i 28 42 48 68 77 85 91 98 111 121 131 184 214 249", "structure_Å": "Ti1 0.00 0.00 4.21; Br2 2.03 -1.24 5.34; Br3 -1.60 1.66 5.30; Br4 -1.46 -1.93 5.23; Br5 2.00 2.55 4.82; Al(l) -2.02 -1.59 2.83; Al(l) 2.05 -1.66 2.87; Al(l) 2.07 1.18 2.67; Al(l) -2.05 1.35 2.79; Al(l) -0.02 -0.18 1.46; Al(l) 1.99 4.27 2.81"}}, "doubts": ["Some of these results are doubtful; see the notes after them."], "notes_on_the_results": {"doubts": ["TiBr4* has a moment, but r²SCAN+rVV10 would make the whole slab a magnet. So that method ran without spin, and its energy includes rev-vdW-DF2's change with spin, of -0.03 eV.", "The top has a moment, but r²SCAN+rVV10 would make the whole slab a magnet. So that method ran without spin, and its energy includes rev-vdW-DF2's change with spin, of -0.02 eV."]}, "run_times": ["a search for a fragment's layers with the learned potential PET-MAD (114 atoms): 3,559 s on 16 vCPUs (AMD EPYC).", "anneals by molecular dynamics, and relaxations with a learned potential, and not DFT (108 atoms): 106 s on one shared H100.", "relaxations with a learned potential, and not DFT (108 atoms): 1 s on one shared H100.", "rev-vdW-DF2 relaxation of a slab in our DFT code, 2 runs (108 atoms): 40 to 195 s each on 16 vCPUs (AMD EPYC, Intel Xeon).", "rev-vdW-DF2 single point on a slab in our DFT code, with a search for lower electronic states, 4 runs (108 to 113 atoms): 56 to 735 s each on 16 vCPUs (AMD EPYC, Intel Xeon).", "a search for a fragment's poses with the learned potential PET-MAD (113 atoms): 1,289 s on 16 vCPUs (Intel Xeon).", "a search for a step's saddles with the learned potential PET-MAD (113 atoms): 1,456 s on 16 vCPUs (Intel Xeon).", "rev-vdW-DF2 search for a saddle and its ends in our DFT code, with the learned potential PET-MAD choosing the steps (113 atoms): 974 s on 16 vCPUs (AMD EPYC).", "r²SCAN+rVV10 single point on a slab in our DFT code, with a search for lower electronic states, 2 runs (108 to 113 atoms): 217 to 420 s each on 16 vCPUs (AMD EPYC, Intel Xeon).", "optB88-vdW single point on a slab in our DFT code, with a search for lower electronic states (108 atoms): 52 s on 16 vCPUs (AMD EPYC).", "RPBE single point on a slab in our DFT code, with a search for lower electronic states (108 atoms): 77 s on 16 vCPUs (Intel Xeon).", "rev-vdW-DF2 single point on a slab in our DFT code, with a search for lower electronic states (113 atoms): 128 s on 32 vCPUs (AMD EPYC).", "optB88-vdW single point on a slab in our DFT code, with a search for lower electronic states (113 atoms): 155 s on 32 vCPUs (AMD EPYC).", "RPBE single point on a slab in our DFT code, with a search for lower electronic states (113 atoms): 104 s on 32 vCPUs (AMD EPYC).", "rev-vdW-DF2 force constants of an adsorbate by finite differences in our DFT code (113 atoms): 1,150 s on 16 vCPUs (Intel Xeon)."]}